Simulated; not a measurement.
{"formula": "Co(OH)2", "space_group": "C2/m", "property": "refractive index and optical absorption", "method": {"name": "r²SCAN+U+rVV10 by independent particles, moved to HSE06's gap, without excitons, local fields, phonons or spin–orbit coupling", "program": "dft", "known_error": "We have no test on magnets, and in our tests on 54 other crystals with direct gaps over 1.2 eV, it missed the refractive index measured below the gap by 3% on average."}, "notes": ["In a magnet one shift for all transitions is crude, and those within an ion's own shell, which colour many such crystals, are missing. Local fields would lower the index and the absorption most for light polarised perpendicular to its layers. In our tests on four layered semiconductors, that index less the one within the layers was 0.2 to 0.6 too high, so a large birefringence may be half the real one, and a small one many times too small or of the wrong sign.", "The onsets share the error of HSE06's gap. In our tests on 44 magnetic insulators of 3d metals, HSE06 missed the measured gap, mostly an edge of absorption, by 0.7 eV on average, and was usually too wide.", "The remaining notes are on the crystal's structure and ground state.", "In our tests on oxides, the gap in r²SCAN with a U missed measured ones by 0.5 eV on average, and was about as often too wide as too narrow.", "r²SCAN+U+rVV10 can choose the wrong magnetic order, or give one to a crystal that really has none."], "values": {"refractive_index_at_long_wavelengths": 1.74, "electronic_permittivity": 3.02, "refractive_index_at_589_nm": 1.76, "refractive_index_at_589_nm_by_polarisation": {"at 23° from a": 1.75, "along b": 1.77, "at 46° from c": 1.77}, "birefringence_at_long_wavelengths": 0.026, "birefringence_at_589_nm": 0.022, "abbe_number": 44, "onset_of_direct_absorption_at_1_per_μm_eV": 4.69, "onset_above_band_gap_eV": 0.58, "onset_of_direct_absorption_at_10_per_μm_eV": 5.41, "direct_absorption_at_589_nm_per_μm": 0, "efficiency_of_an_ideal_solar_cell_0.5_μm_thick_by_direct_absorption_percent": 0.0}, "structure": {"cell": {"a": 5.472, "b": 3.15, "c": 5.116, "beta": 112.54}, "sites": [["Co", "2a", 0, 0, 0], ["O", "4i", 0.259, 0, 0.7773], ["H", "4i", 0.1918, 0, 0.5736]], "relaxed_in": "r²SCAN+U+rVV10 (U = 2.3 eV on Co)", "starting_structure": "a calculated one from the Materials Project"}, "ground_state": {"method": "r²SCAN+U+rVV10", "program": "dft", "energy_above_hull_meV_per_atom": 12, "magnetic_order": "antiferromagnetic"}, "notes_on_the_results": {"notes": ["Every transition is moved up by 1.14 eV, which makes the least direct gap 4.11 eV, as in HSE06. That is also its band gap.", "The transition across r²SCAN+U+rVV10's least direct gap is forbidden or nearly so: its Kane energy 2|p|²/m is under 0.01 eV. The first transition at that point whose mean Kane energy is 1 eV or more lies 1.69 eV higher.", "Direct absorption that is under 1 per μm, but can still matter in a thick piece, begins at the least direct gap of 4.11 eV.", "Some polarisation reaches 1 per μm at 4.66 eV, and at 5.18 eV all of them do, a spread of 0.52 eV. The first polarisation lies at 4° from a and the last perpendicular to the ab plane, 84° apart.", "Up to 11 eV, the mean ε₂, smoothed by 0.1 eV, has a peak of 3.2 at 9.1 eV.", "The remaining notes are on the crystal's structure and ground state.", "The crystal lies 12 meV per atom above another structure of this formula, in space group C2/m too but with its atoms arranged differently."]}, "run_times": {"this_property": ["HSE06 single point with band energies (10 atoms, 98 k-points, bands at 5 k-points, spin-polarised): 13 s on 16 vCPUs (Intel Xeon).", "r²SCAN+U+rVV10 single point with independent-particle optics (10 atoms, 480 k-points, 240-point k-mesh for the optics, 64 bands, k·p interpolation between the k-points, spin-polarised): 28 s on 16 vCPUs (Intel Xeon).", "r²SCAN+U+rVV10 single point with independent-particle optics (10 atoms, 480 k-points, 1 k-point for the optics, 25 empty bands, spin-polarised): 34 s on 16 vCPUs (Intel Xeon).", "Together these used 20 vCPU-minutes."]}}